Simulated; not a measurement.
{"material": "Pca2₁ HfO₂(210) on I4₁/amd Mo₂N(101), which rearranged", "what": "A dielectric film's permittivity, and the inverse capacitance of its ideal interface, calculated in r²SCAN+rVV10", "check_against_measurements": "The interface capacitance from this method failed its check against measurements, so it is only an ideal, abrupt interface's and shouldn't be taken for a real device's. On six measured capacitors it did worse than guessing, being about 60 m²/F too low for two of amorphous Al₂O₃, for which sapphire stood in, and from 7 too low to 9 too high for the others. The permittivities were far better than guessing, but also missed the bars that were set beforehand: the static one through a few crystals with soft modes, and the electronic one narrowly.", "cell": {"method": "Both lattices are from r²SCAN+rVV10 in VASP, and the electrode is strained to fit the film. This is the pair's smallest fit, whose faces needn't be those that would grow. The learned potential PET-MAD, with D3's dispersion, relaxed 96 placings and chose the endings and how the two lie. r²SCAN+rVV10 in our DFT code then relaxed the stack to 0.01 eV/Å, within any symmetry that it nearly had, and with the electrode's last 3 Å held where that potential left it. The DFT runs have no spin. It wasn't searched for unstable modes, and nothing tests whether the two would react.", "film": {"bulk_lattice_lengths_A": [5.223, 5.015, 5.037], "atoms": 120, "thickness_between_outer_atoms_A": 22.9, "plane_at_the_interface_before_relaxing": "2 O and 2 Hf"}, "electrode": {"bulk_lattice_lengths_A": [4.255, 4.255, 7.913], "atoms": 54, "thickness_between_outer_atoms_A": 10.3, "plane_at_the_interface_before_relaxing": "3 Mo", "strain_in_the_plane": "+2.4% and −3.0%"}, "shortest_distance_across": "2.07 Å, from the electrode's Mo to the film's O"}, "warnings": ["Some of these results are doubtful; see the notes after them."], "definitions": "The permittivity is along the film's normal. For a film of thickness t, 1/C per area is t/(ε ε₀) plus this one interface's inverse capacitance, and a capacitor's other interface adds its own. t counts from where the film would begin if all its atoms had the density of its middle, and each Å by which that plane is moved into the film adds 11.29/ε m²/F. A negative value only means that the film acts thinner than t. The added oxide thickness is the same quantity in Å of SiO₂. The electrode's imperfect screening is included. A small part of that, the Fermi level's rise within its bands, was worked out from its levels outside the program. Here t counts from 0.87 Å above the electrode's highest atom. Our DFT code's own output counts t from the input's dielectric_boundary, midway between the two sides, and lacks that small part, so it prints another value.", "with_relaxed_ions": {"method": "r²SCAN+rVV10, on 5×3 k-points with 0.15 eV of Gaussian smearing. A charged sheet over the film draws in 3×10¹² electrons per cm², and the values come from a straight line through the potential's change in the film. The ions relax in its field, at 0 K, with the film free along its normal and in shear but clamped in its plane. Constant forces cancel those that the first relaxation left.", "program": "Our DFT code (PAW, 500 eV)", "known_error": "The permittivity was a median of 4% from measurements at room temperature, on 39 crystals, but four of the five measured above 30 came out 18 to 110% too high. The inverse capacitance failed its check, and in trials on about 40 stacks a thicker film, a tighter relaxation or an electrode's finer k-mesh moved it by up to 0.8 m²/F, but for one that then fell into another structure.", "errors_from_the_lines_bend_and_any_leak_alone": {"permittivity": 0.2, "inverse_capacitance_m2_per_F": 0.06}, "static_permittivity": 19.6, "inverse_interface_capacitance_m2_per_F": 0.4, "added_oxide_thickness_A": 0.1}, "with_frozen_ions": {"method": "r²SCAN+rVV10, on 5×3 k-points with 0.15 eV of Gaussian smearing. A charged sheet over the film draws in 3×10¹² electrons per cm², and the values come from a straight line through the potential's change in the film. The ions are frozen.", "program": "Our DFT code (PAW, 500 eV)", "known_error": "The permittivity was 5% too high on average, against 36 measured crystals. This inverse capacitance wasn't compared with measurements. A k-mesh twice as fine moved it by up to 0.3 m²/F on ten electrodes. VASP repeated it within 0.5 on five of the six stacks that had a value in both codes.", "errors_from_the_lines_bend_and_any_leak_alone": {"permittivity": 0.003, "inverse_capacitance_m2_per_F": 0.02}, "electronic_permittivity": 4.7, "inverse_interface_capacitance_m2_per_F": 0.0, "added_oxide_thickness_A": 0.0}, "bulk_crystal": {"method": "The dielectric response of the film's bulk crystal in r²SCAN+rVV10, along the film's normal, at 0 K and in a fixed cell", "program": "our DFT code", "known_error": "Against measurements, the electronic value was 5% too high on average (41 crystals). The static one was a median of 5% off (43), but up to 60% too high where a mode is soft, and over three times too high in rutile.", "pressure_at_this_lattice_GPa": 0.8, "static_permittivity": 19.4, "electronic_permittivity": 4.71}, "structure": {"about": "As relaxed above. The first 120 atoms are the film's.", "cell_in_the_plane_A": [[5.037, 0.0], [0.0, 11.308]], "symbols": "O Hf Hf O O O O O O Hf Hf O O Hf Hf O O O O O O Hf Hf O O Hf Hf O O O O O O Hf Hf O O Hf Hf O O O O O O Hf Hf O O Hf Hf O O O O O O Hf Hf O O Hf Hf O O O O O O Hf Hf O O Hf Hf O O O O O O Hf Hf O O Hf Hf O O O O O O Hf Hf O O Hf Hf O O O O O O Hf Hf O O Hf Hf O O O O O O Hf Hf O Mo N N Mo Mo Mo Mo N N Mo Mo Mo Mo N N Mo Mo Mo Mo N N Mo Mo Mo Mo N N Mo Mo Mo Mo N N Mo Mo Mo Mo N N Mo Mo Mo Mo N N Mo Mo Mo Mo N N Mo Mo Mo", "positions_A": "0.57 8.43 40.13; 1.72 7.10 39.30; -0.20 1.39 39.48; 0.82 2.92 40.14; 1.02 -0.20 39.36; 3.59 10.98 39.20; 0.58 5.48 39.16; 3.09 5.45 39.07; 3.10 2.13 38.76; 1.91 3.83 38.73; -0.20 9.50 38.63; 3.13 8.24 38.42; 0.57 1.65 37.66; 2.29 0.30 37.77; 4.49 5.74 37.47; 0.65 7.61 37.61; 0.81 4.14 37.03; 3.34 4.07 36.82; 1.00 10.12 36.94; 3.53 10.08 36.74; 2.84 6.51 36.43; 2.27 8.45 36.41; 4.64 2.59 36.08; 2.92 1.42 36.12; 0.29 5.95 35.41; 2.10 4.85 35.33; -0.30 10.30 35.07; 0.38 0.89 35.05; 0.94 8.59 34.79; 3.47 8.53 34.59; 0.89 3.30 34.55; 3.41 3.21 34.38; 2.90 10.92 34.13; 2.18 1.51 34.13; -0.33 7.01 33.82; 2.86 5.92 33.80; 0.37 10.35 33.04; 2.20 9.24 33.03; -0.34 3.42 32.72; 0.36 5.33 32.72; 0.92 1.72 32.43; 3.44 1.65 32.27; 0.93 7.75 32.25; 3.44 7.67 32.09; 2.88 4.07 31.80; 2.18 5.97 31.78; -0.33 0.15 31.49; 2.88 10.35 31.48; 0.36 3.49 30.72; 2.19 2.38 30.71; -0.33 7.88 30.41; 0.36 9.78 30.38; 0.92 6.18 30.11; 3.44 6.10 29.95; 0.93 0.88 29.92; 3.44 0.79 29.77; 2.88 8.51 29.49; 2.19 10.41 29.46; -0.34 4.60 29.17; 2.88 3.49 29.16; 0.35 7.94 28.39; 2.18 6.83 28.38; -0.33 1.01 28.09; 0.36 2.92 28.07; 0.93 10.62 27.78; 3.45 10.54 27.62; 0.92 5.33 27.61; 3.44 5.25 27.44; 2.88 1.64 27.17; 2.18 3.55 27.15; -0.33 9.04 26.83; 2.87 7.94 26.83; 0.37 1.07 26.08; 2.18 -0.05 26.07; -0.34 5.46 25.77; 0.37 7.36 25.74; 0.91 3.77 25.49; 3.43 3.68 25.31; 0.93 9.76 25.27; 3.45 9.68 25.08; 2.88 6.10 24.83; 2.18 7.99 24.80; -0.34 2.18 24.55; 2.89 1.04 24.52; 0.35 5.53 23.75; 2.18 4.43 23.73; -0.32 9.88 23.40; 0.37 0.47 23.45; 0.93 8.20 23.12; 3.44 8.13 22.92; 0.90 2.92 23.03; 3.41 2.83 22.81; 2.95 10.54 22.39; 2.17 1.12 22.54; 4.68 6.60 22.18; 2.86 5.48 22.16; 0.47 9.97 21.36; 2.20 8.83 21.34; -0.34 3.06 21.17; 0.40 4.93 21.13; 0.89 1.43 20.96; 3.42 1.29 20.71; 0.86 7.39 20.61; 3.38 7.14 20.43; 3.06 3.79 20.03; 2.06 5.58 20.07; 4.62 -0.19 19.93; 3.18 9.61 19.69; 0.49 3.09 19.17; 2.16 1.91 19.15; 4.49 7.50 18.74; 0.61 9.08 18.22; 0.66 5.89 18.50; 3.14 5.84 18.15; 1.16 0.19 18.82; 3.58 0.47 18.20; 3.36 8.40 17.21; 2.30 10.20 17.64; 4.48 4.24 17.88; 3.08 2.83 17.62; 0.30 0.24 6.26; 1.15 9.66 6.00; 3.61 10.78 6.88; 4.55 8.94 7.04; 1.99 10.04 7.88; 4.64 11.24 8.78; 3.98 8.68 9.70; 2.92 10.47 9.77; 0.60 0.38 10.69; 1.18 9.69 10.69; 3.87 10.91 11.60; 3.27 8.38 12.45; 0.64 9.45 13.43; 4.98 0.08 13.47; 3.94 8.64 14.50; 3.23 10.56 14.29; 0.63 0.29 15.39; 0.06 9.19 16.19; 3.66 4.01 6.26; 4.51 2.13 6.00; 1.93 3.24 6.88; 2.87 1.40 7.04; 0.31 2.51 7.88; 2.96 3.70 8.78; 2.30 1.15 9.70; 1.24 2.93 9.75; 3.93 4.14 10.69; 4.56 2.16 10.68; 2.16 3.35 11.63; 1.60 0.84 12.49; 4.02 1.91 13.43; 3.18 3.81 13.43; 2.36 1.19 14.50; 1.62 3.14 14.60; 4.30 4.45 15.01; 3.37 1.32 16.24; 1.98 7.78 6.26; 2.83 5.90 6.00; 0.25 7.01 6.88; 1.19 5.17 7.04; 3.67 6.28 7.88; 1.28 7.47 8.78; 0.61 4.91 9.68; 4.61 6.70 9.77; 2.26 7.91 10.69; 2.86 5.91 10.66; 0.49 7.12 11.64; 4.98 4.58 12.49; 2.20 5.64 13.44; 1.59 7.59 13.45; 0.77 3.97 16.29; 4.88 6.81 14.35; 2.12 7.93 15.43; 2.02 5.52 16.29"}, "notes_on_the_results": {"warnings": ["The electrode's bonds have changed by 0.28 Å rms since it was joined, so it may no longer have the named structure.", "At the interface, 1 N of the electrode's atoms lost at least half of their bonds within it."]}, "run_times": ["structure search with the learned potential PET-MAD and D3 (174 atoms): 493 s on 16 vCPUs (Intel Xeon).", "r²SCAN+rVV10 relaxation of the stack in our DFT code (174 atoms): 2,292 s on 32 vCPUs (AMD EPYC).", "r²SCAN+rVV10 gating of the stack with frozen ions in our DFT code (174 atoms): 1,095 s on 32 vCPUs (AMD EPYC).", "r²SCAN+rVV10 gating of the stack with relaxed ions in our DFT code (174 atoms): 3,646 s on 60 vCPUs (Intel Xeon).", "r²SCAN+rVV10 dielectric response of the bulk crystal in our DFT code (12 atoms): 57 s on 16 vCPUs (AMD EPYC)."]}